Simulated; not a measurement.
{"material": "amorphous Hf₇₅Ti₂₅ oxide", "family": "amorphous high-κ oxides", "design": {"base": "Hf", "second": "Ti", "second_percent": 25, "third": null, "third_percent": 0, "fourth": null, "fourth_percent": 0, "nitrogen": 0}, "nominal_atomic_percent": {"Hf": 25.0, "O": 66.67, "Ti": 8.33}, "method": "One cell of this glass, which learned potentials quenched from the melt and DFT then relaxed. One cell's values scatter about the glass's. Springs kept the hot anions from pairing. So fast a quench leaves more disorder than a real glass has, and the composition may really crystallise or unmix. VASP then calculated the cells in r²SCAN+rVV10 at one k-point, without spin. A cell counts as relaxed if no force is over 0.15 eV/Å. A learned potential proposes how the ions follow a strain or a field, and directions in which it slides are pinned. That can leave one cell's modulus a fifth too high. The moduli are Voigt's averages, an upper bound. Neighbours are counted within 1.32 times the cation's usual distance to its three nearest anions, and their means are over the cations. The mean bond length averages each kind of bond's median. The formation energy is from the elements' crystals and molecules, whose runs had their own cutoff and k-meshes, with no correction. The electrons' responses are plain r²SCAN's. The spectrum is of independent electrons on a finer mesh, with the empty bands raised by HSE06's shift. Tauc's line is fitted where α is 30,000 to 200,000 per cm, and no gap is given where it ends well below the cells' lowest transitions. The index is at 633 nm, from ε∞ in a finite field, with that spectrum's dispersion.", "check_against_measurements": {"summary": "Against measurements on dense films and bulk glasses of oxides and oxynitrides, this method's mean error, and its root-mean-square error in a change, were: density 1% low and 5% (45 cases); Young's modulus 18% low and 21% (29 cases); index 1% high and 3% (34 cases); dielectric constant κ 3% low and 37% (76 cases); Tauc gap 13% low and 23% (31 cases, and 1 with no value). Over amorphous materials of all sorts, they were 1% high and 2% for 50 bond lengths, and 1% high and 13% for 53 coordination numbers. No formation energy or thermal conductivity was compared.", "properties": {"density": {"bar": "met", "least_change_taken_as_resolved": "12%"}, "Young's modulus": {"bar": "missed, with an error in a change of 21% (23% among films), against a bar of 11% and 64% for predicting no change", "least_change_taken_as_resolved": "26%"}, "refractive index": {"bar": "missed, with an error in a change of 4.1% among films, against a bar of 3.5% and 19% for predicting no change", "least_change_taken_as_resolved": "7%"}, "dielectric constant κ": {"bar": "missed, with an error in a change of 37% (45% among films), against a bar of 15% and 90% for predicting no change", "least_change_taken_as_resolved": "57%"}, "Tauc gap": {"bar": "missed, with an error in a change of 23%, against a bar of 9% and 39% for predicting no change", "least_change_taken_as_resolved": "26%"}, "mean bond length": {"bar": "missed, with an error in a change of 2.7% among films, against a bar of 2% and 22% for predicting no change", "least_change_taken_as_resolved": "4%"}, "mean coordination number": {"bar": "missed, with an error in a change of 13% (15% among films), against a bar of 10% and 69% for predicting no change", "least_change_taken_as_resolved": "17%"}}}, "atoms_in_the_cell": {"Hf": 25, "O": 66, "Ti": 8}, "density_g_per_cm3": 8.249, "youngs_modulus_gpa": 168.412, "mean_coordination": 6.212, "mean_bond_length_angstrom": 2.069, "formation_energy_ev_per_atom": -3.622, "static_dielectric_constant": 21.794, "refractive_index": 2.178, "tauc_gap_ev": 4.212, "bulk_modulus_gpa": 145.411, "shear_modulus_gpa": 64.428, "electronic_dielectric_constant": 4.569, "hse06_gap_between_levels_at_gamma_ev": 4.402, "failures": [], "structure_from_the_learned_potential": {"cubic_cell_side_angstrom": 10.619, "positions_angstrom": {"Hf": [[10.21, 9.651, 4.015], [10.224, 5.437, 10.487], [4.682, 5.852, 6.968], [9.962, 1.847, 1.625], [10.046, 3.049, 5.252], [9.971, 8.128, 7.396], [7.775, 7.847, 1.233], [2.001, 10.051, 1.671], [5.294, 10.423, 0.25], [2.368, 7.177, 4.115], [8.129, 5.317, 6.453], [6.508, 5.318, 10.199], [8.928, 2.726, 9.023], [1.57, 2.654, 9.882], [4.368, 9.998, 6.135], [0.951, 0.319, 7.5], [1.958, 4.071, 3.035], [5.31, 5.825, 2.781], [7.42, 0.8, 3.705], [6.291, 8.365, 8.38], [2.942, 5.445, 10.477], [4.852, 2.687, 8.634], [2.546, 2.503, 6.04], [1.378, 5.672, 7.324], [9.634, 6.432, 3.604]], "O": [[6.069, 8.89, 1.553], [10.503, 9.692, 8.83], [8.229, 2.741, 2.39], [10.205, 3.315, 0.127], [5.503, 1.091, 7.138], [3.679, 8.691, 4.755], [1.92, 4.042, 1.063], [9.205, 0.327, 2.691], [3.305, 0.817, 5.417], [0.278, 2.857, 3.272], [3.332, 3.241, 4.257], [0.416, 7.825, 4.29], [8.274, 9.946, 4.847], [2.793, 6.22, 5.909], [4.443, 7.93, 7.366], [1.315, 6.639, 0.218], [10.611, 9.637, 6.148], [6.783, 10.11, 9.522], [9.509, 6.234, 1.578], [3.356, 3.618, 9.714], [0.393, 8.841, 1.585], [6.998, 5.909, 1.623], [3.293, 5.706, 3.026], [0.674, 1.56, 5.933], [4.574, 8.873, 9.651], [8.412, 4.756, 9.592], [8.62, 8.207, 3.073], [6.347, 1.01, 1.811], [9.163, 3.594, 7.094], [2.508, 1.893, 8.023], [3.994, 10.468, 1.871], [4.152, 3.673, 6.713], [5.815, 10.093, 4.114], [2.039, 9.149, 10.208], [1.333, 7.715, 7.804], [8.485, 1.814, 5.176], [6.913, 7.273, 9.981], [0.152, 1.788, 8.705], [5.871, 7.571, 3.646], [8.981, 4.778, 4.631], [8.963, 9.044, 0.145], [6.297, 9.09, 6.358], [6.16, 3.37, 0.141], [5.275, 5.445, 4.964], [3.114, 6.235, 8.589], [9.918, 7.085, 9.391], [6.729, 3.803, 6.184], [5.587, 3.829, 2.983], [8.475, 0.956, 7.822], [0.873, 5.6, 3.598], [3.033, 8.253, 2.449], [1.007, 4.58, 9.049], [10.057, 6.133, 6.914], [8.8, 1.208, 10.503], [5.308, 4.844, 8.682], [1.229, 10.553, 3.408], [2.785, 9.881, 7.551], [8.353, 7.172, 5.364], [6.063, 1.941, 4.73], [4.448, 1.257, 9.937], [6.916, 2.704, 8.454], [6.65, 6.492, 7.305], [4.662, 5.824, 0.73], [1.216, 1.217, 0.789], [1.144, 4.074, 5.995], [8.244, 8.816, 8.011]], "Ti": [[8.616, 10.319, 9.327], [7.125, 8.502, 4.852], [2.995, 8.376, 8.644], [4.697, 9.068, 3.002], [6.545, 2.798, 1.752], [5.225, 3.543, 4.931], [0.32, 8.369, 10.455], [7.132, 1.9, 6.721]]}}, "structure_relaxed_by_dft": {"cubic_cell_side_angstrom": 10.591, "positions_angstrom": {"Hf": [[10.185, 9.63, 3.996], [10.203, 5.418, 10.455], [4.669, 5.832, 6.942], [9.936, 1.844, 1.615], [10.022, 3.045, 5.225], [9.922, 8.086, 7.356], [7.763, 7.811, 1.235], [1.996, 10.023, 1.668], [5.275, 10.387, 0.246], [2.355, 7.151, 4.103], [8.107, 5.297, 6.451], [6.494, 5.3, 10.17], [8.909, 2.721, 9.005], [1.586, 2.634, 9.856], [4.355, 9.974, 6.112], [0.93, 0.311, 7.474], [1.96, 4.056, 3.017], [5.301, 5.815, 2.768], [7.4, 0.797, 3.676], [6.274, 8.342, 8.37], [2.945, 5.431, 10.446], [4.848, 2.676, 8.619], [2.54, 2.492, 6.034], [1.381, 5.646, 7.312], [9.615, 6.417, 3.601]], "O": [[6.06, 8.864, 1.551], [10.463, 9.664, 8.799], [8.194, 2.726, 2.39], [10.176, 3.312, 0.136], [5.489, 1.09, 7.114], [3.67, 8.656, 4.74], [1.919, 4.029, 1.045], [9.174, 0.32, 2.669], [3.292, 0.815, 5.389], [0.271, 2.863, 3.253], [3.317, 3.236, 4.253], [0.417, 7.803, 4.293], [8.249, 9.933, 4.831], [2.791, 6.204, 5.888], [4.42, 7.923, 7.346], [1.316, 6.622, 0.216], [10.572, 9.61, 6.127], [6.758, 10.097, 9.494], [9.49, 6.243, 1.565], [3.358, 3.62, 9.671], [0.375, 8.818, 1.609], [6.995, 5.869, 1.625], [3.283, 5.688, 3.009], [0.66, 1.562, 5.913], [4.556, 8.832, 9.64], [8.395, 4.751, 9.552], [8.583, 8.175, 3.091], [6.318, 1.006, 1.793], [9.128, 3.568, 7.07], [2.503, 1.877, 8.003], [3.981, 10.44, 1.869], [4.137, 3.67, 6.703], [5.792, 10.071, 4.112], [2.026, 9.136, 10.184], [1.322, 7.695, 7.77], [8.461, 1.815, 5.154], [6.912, 7.251, 9.963], [0.154, 1.795, 8.677], [5.876, 7.548, 3.648], [8.936, 4.783, 4.623], [8.943, 9.019, 0.154], [6.278, 9.066, 6.349], [6.134, 3.345, 0.115], [5.28, 5.434, 4.942], [3.109, 6.209, 8.553], [9.892, 7.073, 9.361], [6.702, 3.791, 6.171], [5.543, 3.818, 2.961], [8.468, 0.947, 7.803], [0.865, 5.578, 3.582], [3.017, 8.234, 2.439], [1.013, 4.566, 9.037], [10.029, 6.079, 6.929], [8.778, 1.206, 10.479], [5.304, 4.839, 8.653], [1.224, 10.55, 3.399], [2.767, 9.859, 7.52], [8.386, 7.198, 5.419], [6.044, 1.938, 4.697], [4.403, 1.246, 9.915], [6.906, 2.695, 8.428], [6.629, 6.487, 7.283], [4.666, 5.811, 0.724], [1.209, 1.208, 0.787], [1.139, 4.066, 5.977], [8.215, 8.793, 8.003]], "Ti": [[8.599, 10.284, 9.304], [7.12, 8.477, 4.853], [2.978, 8.351, 8.605], [4.682, 9.05, 2.997], [6.514, 2.794, 1.739], [5.207, 3.529, 4.905], [0.313, 8.346, 10.438], [7.132, 1.891, 6.702]]}}, "run_times": ["melt and quench on the learned potential PET-MAD-S 1.6, 3 runs (99 atoms): 8,098 to 8,302 s each on 4 vCPUs (AMD EPYC).", "r²SCAN+rVV10 relaxation in VASP, 6 runs (99 to 102 atoms): 374 to 1,012 s each on 16 vCPUs (AMD EPYC, Intel Xeon).", "r²SCAN response to a field in VASP, 4 runs (99 to 102 atoms): 956 to 1,934 s each on 16 vCPUs (AMD EPYC, Intel Xeon).", "r²SCAN+rVV10 force constants in VASP, 4 runs (99 to 102 atoms): 740 to 2,496 s each on 16 vCPUs (AMD EPYC, Intel Xeon).", "r²SCAN+rVV10 elastic constants in VASP, 6 runs (99 to 102 atoms): 1,173 to 2,904 s each on 16 vCPUs (AMD EPYC, Intel Xeon).", "HSE06 levels in VASP, 4 runs (99 to 102 atoms): 217 to 335 s each on 16 vCPUs (AMD EPYC).", "r²SCAN optical spectrum in VASP, 4 runs (99 to 102 atoms): 541 to 1,222 s each on 16 vCPUs (AMD EPYC, Intel Xeon).", "melt and quench on the learned potential PET-MAD-S 1.6 (with VASP's single points, to correct its pressure), 3 runs (99 to 102 atoms): 5,601 to 9,402 s each on 4 vCPUs (AMD EPYC, Intel Xeon)."]}